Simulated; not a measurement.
{"step": "SiH3SiH* → SiH3* + SiH*", "face": "NiSi(010)", "about": "Part of a network of reactions for the thermal atomic layer deposition of NiSi on itself. The slab was cut from the crystal at rev-vdW-DF2's lattice (a = 5.156, b = 3.364, c = 5.600 Å), and is 6.7 Å thick, with its lowest 40% of atoms held and Ni and Si outermost. In rev-vdW-DF2 its surface energy is 16% above that of the lowest face that was tried, (111), at chemical potentials midway between those of the film's equilibria with its two neighbouring solids. In rev-vdW-DF2's tests of this slab with Cl, CO and an adatom, a finer k-mesh than the energies' moved an energy of adsorption by up to 0.01 eV (0.9%), a wider cell (where the site was the same) by 0.05 eV (3.9%), and more held layers by 0.03 eV (2.3%), where the percentages are of those energies' mean size. Large adsorbates in the wide cell also shift the top atoms sideways, by up to 0.5 Å, which those tests don't cover. ", "method": "Plane-wave PAW DFT in our DFT code. rev-vdW-DF2 made the structures and vibrations, from starts that learned potentials proposed, and r²SCAN+rVV10, optB88-vdW and RPBE are single points on those structures. optB88-vdW is close kin to rev-vdW-DF2, so their agreement shows little, and RPBE has no dispersion, so it binds large fragments too weakly. A star marks what is adsorbed. Each fragment is alone in its cell on a clean face, where a film that grows is crowded and rough. Energies are electronic, with no zero-point energy unless they say so. The slab is Ni40Si40, with its lowest 32 atoms held, in a cell of 1.16 nm² by 22.5 Å, with a dipole correction. Its k-mesh is 2×2 shifted for structures and 3×3 shifted for energies, which are extrapolated from a Gaussian smearing of 0.2 eV. Each energy had a search for lower electronic states. rev-vdW-DF2's also tested for a magnet, and the other methods have spin only where it found one. Wavenumbers are with the slab held still, so by the reduced mass the stretch of a bond to one of its atoms is too low, by up to about half where that atom is much the lighter. Reactants and products are each at their lowest found, and apart, from runs that aren't among those timed here. Atoms count as bonded within 1.22 times the sum of their covalent radii plus 0.1 Å, and hollows of different stacking aren't told apart.", "search": "The learned potential PET-MAD began 18 scans and 40 guesses with the bonds half made, and refined the lowest, which it also tried at 24 other places. Another learned potential climbed from 32 copies of the lowest tops. DFT tried 3 of the lowest paths, and a lower one may exist. Moves between sites and conformers are taken to be faster than the step. One calculator jumped between all these structures, which is the likely cause of any warning on its trajectory's energy.", "known_errors": ["Against 15 barriers of small molecules on Ru, Rh, Ir and NiAl, derived from measurements (three are those of functionals that match molecular beams, one of them RPBE), the mean absolute error was 0.41 eV (46% of the mean size) in rev-vdW-DF2, 0.50 (55%) in r²SCAN+rVV10, 0.35 (39%) in optB88-vdW and 0.16 (18%) in RPBE. On average rev-vdW-DF2 put the 7 from the gas 0.56 eV (77%) too low, the 5 splittings on the surface 0.29 eV (31%) too low and the 3 recombinations 0.28 eV (22%) too high. In rev-vdW-DF2, 29 differences between them of over 0.2 eV (0.87 on average) were 58% off, and 86% had the right sign. So rev-vdW-DF2 missed our pass mark (0.2 eV and 25%, with differences under 50% off and 85% right in sign). RPBE met it. Trends between faces are barely tested. No measured case had a halogen, a precursor or a large ligand, or was on Mo or a silicide.", "A random 162 steps were searched again on PET-MAD alone, about three times as hard and from another seed. In rev-vdW-DF2 its top was over 0.1 eV lower (about 14% of a typical barrier) in 24, and that much higher in 11. Only 10 of the lower ones were converged saddles that lead to the products, and those were at most 0.5 eV lower.", "As a test of the program alone, VASP made r²SCAN+rVV10 single points on the same structures for 1099 steps of smaller fragments without spin. Its barriers differed from our DFT code's by a mean 0.004 eV (0.6% of their mean size), and by at most 0.03."], "outcome": "The top is a saddle that was converged on DFT's forces, with a negative curvature along its mode. DFT relaxations from its two sides gave the structures before and after it. Those could stop at 0.05 eV/Å, so either may be a shelf and no true minimum. The saddle's mode hardly changes the reacting Si–Si distance, so it's mainly another motion, such as a turn, a slide or an approach to the slab.", "top_above_the_reactants_eV": {"rev-vdW-DF2": 0.48, "r²SCAN+rVV10": 0.58, "optB88-vdW": 0.43, "RPBE": 0.47, "range": "0.15 eV, 31% of their mean size (0.15 eV without RPBE)"}, "reaction_energy_eV": {"rev-vdW-DF2": -0.07, "r²SCAN+rVV10": 0.0, "optB88-vdW": -0.1, "RPBE": -0.1, "range": "0.10 eV, of values near zero (0.10 eV without RPBE)", "signs": "too near zero to tell"}, "rates": {"about": "By transition-state theory, at kT/h over the highest in free energy of the top and the two sides, with no tunnelling, diffusion or count of equivalent paths. Where two fragments meet, a constant is per site, and is to be multiplied by both coverages. The adsorbate's atoms vibrate harmonically on a rigid slab, with imaginary modes and those under 50 cm⁻¹ raised to that, which understates the entropy of what is loosely bound.", "°C": [200, 300, 400], "forward": {"rev-vdW-DF2_zero_point_change_to_the_top_eV": -0.02, "rev-vdW-DF2_prefactor_over_the_top_at_300_°C_per_s": "1.0e+13", "log10_rate_constant_per_s": {"rev-vdW-DF2": [8.1, 9.0, 9.6], "r²SCAN+rVV10": [7.1, 8.1, 8.9], "optB88-vdW": [8.7, 9.5, 10.0], "RPBE": [8.2, 9.1, 9.7], "range": [1.6, 1.4, 1.1], "range_without_RPBE": [1.6, 1.4, 1.1]}}, "backward": {"rev-vdW-DF2_zero_point_change_to_the_top_eV": -0.01, "rev-vdW-DF2_prefactor_over_the_top_at_300_°C_per_s": "3.8e+12", "log10_rate_constant_per_s": {"rev-vdW-DF2": [6.8, 7.8, 8.5], "r²SCAN+rVV10": [6.6, 7.6, 8.4], "optB88-vdW": [7.1, 8.1, 8.7], "RPBE": [6.6, 7.7, 8.4], "range": [0.5, 0.5, 0.3], "range_without_RPBE": [0.5, 0.5, 0.3]}}}, "in_rev-vdW-DF2": {"apart": {"SiH3SiH*": "Si to 1 Ni and 2 Si; Si to 2 Ni; H to 1 Ni", "SiH3*": "Si to 1 Ni and 1 Si; H to 1 Ni", "SiH*": "Si to 2 Ni and 2 Si"}, "along_the_path": {"before": {"eV_against_the_top_on_the_structures_mesh": -0.04, "parting_Si1–Si3_Å": 2.35, "bonded": "Si to 2 Si; Si to 1 Ni; H to 1 Ni"}, "top": {"eV_against_the_top_on_the_structures_mesh": 0.0, "parting_Si1–Si3_Å": 2.4, "bonded": "Si to 1 Ni and 2 Si; Si to 1 Ni; H to 1 Ni"}, "after": {"eV_against_the_top_on_the_structures_mesh": -0.65, "parting_Si1–Si3_Å": 3.85, "bonded": "Si to 2 Ni and 2 Si; Si to 1 Ni and 1 Si; H to 1 Ni"}}, "at_the_top": {"bonds_to_the_slab_Å": {"Si1–Si(s)": [2.34, 2.37], "Si1–Ni(s)": [2.82], "Si3–Ni(s)": [2.38], "H5–Ni(s)": [1.55]}, "own_bonds_Å": {"Si1–H2": 1.5, "Si1–Si3": 2.4, "Si3–H4": 1.5, "Si3–H5": 1.71, "Si3–H6": 1.5}, "bader_charge_e": 0.04, "bader_charges_e": {"Si1": 0.6, "H2": -0.61, "Si3": 1.73, "H4": -0.64, "H5": -0.42, "H6": -0.64}, "work_function_eV": {"clean": 5.01, "with_it": 4.87}, "d_band_centre_of_the_bonded_atoms_when_clean_eV": -1.77, "largest_move_of_a_slab_atom_Å": 0.27, "wavenumbers_cm-1": "47 83 153 260 280 346 371 422 449 541 653 705 881 1030 1651 2085 2092 2103", "structure_Å": "Si1 0.00 0.00 1.53; H2 -0.78 0.57 2.68; Si3 1.71 -1.54 2.23; H4 0.99 -2.55 3.07; H5 2.93 -2.59 1.67; H6 2.57 -0.72 3.15; Si(s) 1.27 1.25 0.02; Si(s) -0.96 -1.51 -0.02; Ni(s) -2.31 0.30 -0.07; Ni(s) 2.66 -2.30 0.18"}}, "doubts": ["Some of these results are doubtful; see the notes after them."], "notes_on_the_results": {"doubts": ["SiH3* has a pose 0.10 eV lower in rev-vdW-DF2 that counts as broken, though its Si–H distance is only 2.08 Å, so its energy depends on where a bond is taken to end.", "On a rigid slab the saddle has no imaginary mode, so its lowest one is left out of the rates."]}, "run_times": ["a search for a fragment's poses with the learned potential PET-MAD (86 atoms): 207 s on 16 vCPUs (AMD EPYC).", "a search for a step's saddles with the learned potential PET-MAD (86 atoms): 1,387 s on 16 vCPUs (Intel Xeon).", "rev-vdW-DF2 search for a saddle and its ends in our DFT code, with the learned potential PET-MAD choosing the steps (86 atoms): 489 s on 16 vCPUs (AMD EPYC).", "rev-vdW-DF2 relaxation of a slab in our DFT code (80 atoms): 40 s on 16 vCPUs (Intel Xeon).", "rev-vdW-DF2 single point on a slab in our DFT code, with a search for lower electronic states, 3 runs (80 to 86 atoms): 25 to 1,252 s each on 16 vCPUs (AMD EPYC, Intel Xeon).", "r²SCAN+rVV10 single point on a slab in our DFT code, with a search for lower electronic states, 2 runs (80 to 86 atoms): 243 to 272 s each on 16 vCPUs (Intel Xeon).", "optB88-vdW single point on a slab in our DFT code, with a search for lower electronic states, 2 runs (80 to 86 atoms): 48 to 106 s each on 16 vCPUs (AMD EPYC, Intel Xeon).", "RPBE single point on a slab in our DFT code, with a search for lower electronic states, 2 runs (80 to 86 atoms): 28 to 87 s each on 16 vCPUs (AMD EPYC, Intel Xeon).", "searches for saddles and their ends with a learned potential, and not DFT (86 atoms): 24 s on one shared H100.", "rev-vdW-DF2 force constants of an adsorbate by finite differences in our DFT code (86 atoms): 468 s on 16 vCPUs (AMD EPYC)."]}